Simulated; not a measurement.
{"formula": "Ba13Ca2", "space_group": "P-1", "property": "Bader charges", "method": {"name": "r²SCAN, with Bader's analysis of the density", "program": "our DFT code", "known_error": "In our tests on over 100 crystals, our DFT code's and VASP's mean charges of an element differed by 0.01 e in the median, and by about 0.3 e at most, in perchlorates, where our DFT code's match a calculation with all the electrons."}, "notes": ["Sites are numbered by element in the order of the structure's list, and are given only where an element's atoms differ by 0.05 e or more.", "A Bader charge is not an oxidation state: in a salt it's usually smaller, and in an alloy it also counts how the atoms share the space.", "Our own script averages the atoms' charges, and gives any maximum of the density on a bond between two like atoms of a non-metal or metalloid to those atoms.", "Electrons between the atoms, as in an electride, count as an atom's unless the density has a maximum there."], "caution": "The crystal's structure or ground state is in some doubt; see the notes after the results.", "structure": {"cell": {"a": 8.235, "b": 11.15, "c": 11.314, "alpha": 67.25, "beta": 81.92, "gamma": 83.08}, "sites": [["Ba", "1a", 0, 0, 0], ["Ba", "2i", 0.1374, 0.7818, 0.4723], ["Ba", "2i", 0.1992, 0.1998, 0.2017], ["Ba", "2i", 0.2614, 0.5978, 0.9294], ["Ba", "2i", 0.3313, 1.0071, 0.6619], ["Ba", "2i", 0.3724, 0.411, 0.4041], ["Ba", "2i", 0.4743, 0.7959, 0.1328], ["Ca", "2i", 0.0654, 0.3916, 0.7479]], "relaxed_in": "r²SCAN", "starting_structure": "a calculated one from the Alexandria database"}, "values": {"mean_charges_e": {"Ba": 0.16, "Ca": -1.05}, "charges_of_unlike_sites_e": {"Ba1": 0.25, "Ba2": 0.3, "Ba3": 0.07, "Ba4": 0.27, "Ba5": -0.06, "Ba6": 0.26, "Ba7": 0.09}, "mean_basin_volumes_Å3": {"Ba": 60.7, "Ca": 78.2}}, "ground_state": {"method": "r²SCAN", "program": "our DFT code", "energy_above_hull_meV_per_atom": 0, "magnetic_order": "ferromagnetic", "kind_of_order_is_decided_in_this_method": false}, "notes_on_the_results": {"notes": ["The remaining notes are on the crystal's structure and ground state.", "The magnetic order is undecided, since no order with opposed spins was tried. DFT often gives a metal weak moments that the real one lacks, so this one's may not be real."]}, "run_times": {"this_property": ["Our DFT code, r²SCAN single point with Bader charges (15 atoms, 96 k-points, spin-polarised): 52 min on 16 vCPUs (AMD EPYC)."]}}